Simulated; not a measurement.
{"formula": "Bi6Ti3WO18", "space_group": "P1", "property": "effective masses", "method": {"name": "r²SCAN without spin–orbit coupling or phonons, as the bare bands' conductivity masses, averaged over each edge's carriers at 300 K", "program": "The DFT code and BoltzTraP2 26.3.1", "known_error": "We have no test on bands as narrow as its holes', whose masses depend strongly on the functional, and whose real carriers often hop as small polarons, while in our tests the electrons' masses of 12 semiconductors were 8% off HSE06's."}, "notes": ["A carrier's mass is the harmonic mean over directions.", "The distance to the next band is the least at one k-point, among the states within 0.1 eV of the edge.", "Spin–orbit coupling on its heavy atoms can change the masses markedly.", "Values are capped at 50 mₑ. A heavier mass is only rough, and the interpolation's noise can make it far too light.", "Coordinates of k are in the reciprocal axes of the conventional cell."], "caution": "Some of these results are doubtful; see the notes after them.", "values": {"electron_mass_mₑ": 1.5, "electron_masses_by_direction_mₑ": {"along b": 0.7, "along a": 1.6, "normal to the ab plane": "over 50"}, "electron_density_of_states_mass_mₑ": 2.3, "effective_density_of_conduction_states_at_300_K_per_cm3": 8.9e+19, "conduction_bottom_at": "zone-boundary point k = (0, 0, 0.5)", "distance_to_the_next_conduction_band_eV": 0.25, "hole_mass_mₑ": 6.6, "hole_masses_by_direction_mₑ": {"at 4° from a": 3.3, "at 4° from b": 7.9, "at 2° from the normal to the ab plane": 44}, "hole_density_of_states_mass_mₑ": 8.7, "effective_density_of_valence_states_at_300_K_per_cm3": 6.5e+20, "valence_top_at": "near k = (0.23, 0.06, 0.13)", "distance_to_the_next_valence_band_eV": 0.02}, "structure": {"cell": {"a": 5.373, "b": 5.421, "c": 12.895, "alpha": 89.83, "beta": 78.21, "gamma": 90}, "sites": [["Bi", "1a", 0, 0, 0], ["Bi", "1a", 0.0567, 0.4991, 0.7978], ["Bi", "1a", 0.3122, 0.501, 0.387], ["Bi", "1a", 0.4601, 0.4882, 1.0023], ["Bi", "1a", 0.5986, -0.0168, 0.7968], ["Bi", "1a", 0.7931, 0.9954, 0.3849], ["Ti", "1a", 0.3756, 0.0513, 0.2213], ["Ti", "1a", 0.705, 0.5384, 0.5743], ["Ti", "1a", 0.8837, 0.5477, 0.222], ["W", "1a", 0.2075, 0.0495, 0.575], ["O", "1a", 0.0083, 0.8006, 0.5386], ["O", "1a", 0.0698, 0.0593, 0.7163], ["O", "1a", 0.0792, 0.287, 0.267], ["O", "1a", 0.1332, 0.7889, 0.2675], ["O", "1a", 0.2731, 0.2633, 0.9012], ["O", "1a", 0.2907, 0.7648, 0.9002], ["O", "1a", 0.3545, 0.0924, 0.4117], ["O", "1a", 0.3978, 0.0603, 0.0836], ["O", "1a", 0.4063, 0.3552, 0.5812], ["O", "1a", 0.4865, 0.8639, 0.5806], ["O", "1a", 0.5734, 0.3615, 0.239], ["O", "1a", 0.6662, 0.8619, 0.2383], ["O", "1a", 0.699, 0.5808, 0.7154], ["O", "1a", 0.7143, 0.5926, 0.411], ["O", "1a", 0.7762, 0.2651, 0.8999], ["O", "1a", 0.7934, 0.7679, 0.9001], ["O", "1a", 0.946, 0.2905, 0.5419], ["O", "1a", 0.9983, 0.5491, 0.0844]], "relaxed_in": "r²SCAN", "starting_structure": "a calculated one from the Materials Project"}, "ground_state": {"method": "r²SCAN", "program": "dft", "energy_above_hull_meV_per_atom": 0, "magnetic_order": "none"}, "notes_on_the_results": {"notes": ["Electrons, whose edge lies at the zone-boundary point k = (0, 0, 0.5): 0.70 mₑ along b, 1.64 along a and 1700 normal to the ab plane, with a harmonic mean of 1.47. Their density-of-states mass, with all bands and valleys, is 2.32 mₑ. At the edge's own wavevector, the next band lies 0.28 eV higher. Among the states within 0.1 eV of the edge, that vertical distance falls to about 0.25 eV.", "HSE06 puts the valence top at zone-boundary point k = (0.5, −0.5, 0), so the holes' masses may differ from these.", "The remaining notes are on the crystal's structure and ground state.", "Without spin–orbit coupling, a wide gap in r²SCAN of an oxide of Bi is typically within about 10% of the measured edge of absorption."]}, "run_times": {"this_property": ["r²SCAN single point with band energies, 6 runs (28 atoms, 30 k-points): from 14 s (bands at 1 k-point) to 1.9 min (bands at 266 k-points) on 16 vCPUs (AMD EPYC), summing to 8.2 min.", "BoltzTraP2, band interpolation and Boltzmann transport (28 atoms, 8 bands, 599 irreducible k-points): 8 s on 4 vCPUs (AMD EPYC).", "Together these used 2.2 vCPU-hours."]}}